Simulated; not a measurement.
{"formula": "K3B6O10Cl", "space_group": "R3m", "property": "the gap and the moments in a hybrid functional", "method": {"name": "a hybrid functional, starting from the crystal as relaxed in r²SCAN", "program": "dft", "settings": {"hybrid": "PBE0"}, "run_in": "PBE0", "as_run": ["The DFT code calculated the crystal as relaxed in r²SCAN, with no atom moved, in PBE0, which has 25% exact exchange at every range, with the rest of exchange and correlation from PBE."], "in_general": "Bands and any moments are made self-consistent in the hybrid from the ground state's magnetic order, with atoms held and without spin–orbit coupling. The less a crystal screens, the more exact exchange it needs. In our tests against 125 nonmagnetic solids' measured gaps, HSE06 was mostly nearer where PBE0 gave under 5 eV, which averaged 0.5 too wide. PBE0 was nearer above. Beyond 6.5 eV both fell short. The DFT code gives the levels and the moments, and our own scripts find the band edges among them."}, "notes": ["The DFT code calculated the crystal as relaxed in r²SCAN, with no atom moved, in PBE0, which has 25% exact exchange at every range, with the rest of exchange and correlation from PBE."], "values": {"band_gap_by_PBE0_in_eV": 7.69}, "structure": {"cell": {"a": 10.073, "c": 8.86}, "sites": [["K", "9b", 0.1538, 0.8462, 0], ["B", "9b", 0.1506, 0.8494, 0.5538], ["B", "9b", 0.246, 0.754, 0.3354], ["O", "3a", 0, 0, 0.6601], ["O", "9b", 0.2228, 0.7772, 0.4925], ["O", "18c", 0.0994, 0.4319, 0.257], ["Cl", "3a", 0, 0, 0.2098]], "relaxed_in": "r²SCAN", "starting_structure": "a measured one from the Crystallography Open Database"}, "notes_on_the_results": {"notes": ["Band gap (PBE0): 7.69 eV, direct, at Γ. r²SCAN's own gap is 6.11 eV, and direct."]}, "run_times": {"this_calculation": ["PBE0 single point with band energies (20 atoms, 3×3×3 k-mesh, bands at 3 k-points): 34 s on 16 vCPUs (AMD EPYC)."]}}